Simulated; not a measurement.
{"formula": "TbAl3(BO3)4", "space_group": "R32", "property": "infrared spectrum", "method": {"name": "r²SCAN, from the harmonic vibrations at Γ and the Born charges", "program": "our DFT code", "known_error": "In our tests of r²SCAN on 200 measured infrared and Raman lines of 41 crystals, half of the frequencies were within 1.6% and nine in ten within 7%, soft ones worst, but no intensity was compared with a measurement; none of those tests used our PAW files with 4f in the core."}, "notes": ["By symmetry, the optical modes are 7A1, seen in Raman spectra alone; 12A2, seen in infrared spectra alone; and 19E, seen in both Raman and infrared spectra.", "Only a few kinds of bond are examined in naming a mode's motion, so it may also stretch others.", "The lines are at their harmonic, transverse frequencies. Stability away from Γ wasn't calculated. Intensities are areas, averaged over directions and for a mole of the formula as it's written. A relative one has the largest as 100, and is null where symmetry forbids the line. Brackets give the direction of the field that is absorbed. Only the main shares of the kinetic energy are given.", "The remaining notes are on the crystal's structure and ground state.", "Tb is calculated as trivalent, with its 4f electrons held in the core, so their moment and levels are left out. Its PAW file is pslibrary's, regenerated with an added f projector that was set by agreement with VASP.", "Tb's filled 4f level can really lie above the anions' bands, and narrow the gap greatly.", "The gap in r²SCAN is usually too narrow, unless a real 4f level lies inside it."], "structure": {"cell": {"a": 9.291, "c": 7.231}, "sites": [["Tb", "3a", 0, 0, 0], ["Al", "9d", 0.5558, 0, 0], ["B", "3b", 0, 0, 0.5], ["B", "9e", 0.4428, 0, 0.5], ["O", "9e", 0.5912, 0, 0.5], ["O", "9e", 0.8512, 0, 0.5], ["O", "18f", 0.0332, 0.2175, 0.1885]], "relaxed_in": "r²SCAN", "starting_structure": "a measured one from the Crystallography Open Database"}, "values": {"infrared_active_lines": 31, "strongest_line_cm-1": 1256, "its_intensity_km_per_mol": 4903, "total_intensity_km_per_mol": 17855, "highest_polar_longitudinal_frequency_cm-1": 1469, "lines": [{"frequency_cm-1": 66, "symmetry": "A2 (∥ c)", "relative_intensity": 2, "raman_active": false, "kinetic_energy": "Tb 45%, O 44%"}, {"frequency_cm-1": 105, "symmetry": "E (⊥ c)", "relative_intensity": 4, "raman_active": true, "kinetic_energy": "Tb 56%, O 30%"}, {"frequency_cm-1": 219, "symmetry": "A2 (∥ c)", "relative_intensity": 0, "raman_active": false, "kinetic_energy": "O 89%", "motion": "turns BO₃ groups"}, {"frequency_cm-1": 227, "symmetry": "E (⊥ c)", "relative_intensity": 0, "raman_active": true, "kinetic_energy": "O 75%", "motion": "shifts BO₃ groups"}, {"frequency_cm-1": 246, "symmetry": "A2 (∥ c)", "relative_intensity": 0, "raman_active": false, "kinetic_energy": "O 76%, Tb 16%", "motion": "turns BO₃ groups"}, {"frequency_cm-1": 259, "symmetry": "E (⊥ c)", "relative_intensity": 0, "raman_active": true, "kinetic_energy": "O 73%, Al 17%"}, {"frequency_cm-1": 261, "symmetry": "A1", "relative_intensity": null, "raman_active": true, "kinetic_energy": "O 60%, Al 25%", "motion": "shifts BO₃ groups"}, {"frequency_cm-1": 294, "symmetry": "A2 (∥ c)", "relative_intensity": 6, "raman_active": false, "kinetic_energy": "O 45%, Al 42%"}, {"frequency_cm-1": 304, "symmetry": "E (⊥ c)", "relative_intensity": 0, "raman_active": true, "kinetic_energy": "O 67%, Al 22%"}, {"frequency_cm-1": 329, "symmetry": "A2 (∥ c)", "relative_intensity": 0, "raman_active": false, "kinetic_energy": "O 71%, Al 19%"}, {"frequency_cm-1": 338, "symmetry": "E (⊥ c)", "relative_intensity": 7, "raman_active": true, "kinetic_energy": "O 85%", "motion": "turns BO₃ groups"}, {"frequency_cm-1": 376, "symmetry": "E (⊥ c)", "relative_intensity": 12, "raman_active": true, "kinetic_energy": "O 66%, Al 30%"}, {"frequency_cm-1": 383, "symmetry": "A2 (∥ c)", "relative_intensity": 13, "raman_active": false, "kinetic_energy": "O 49%, Al 39%"}, {"frequency_cm-1": 390, "symmetry": "A1", "relative_intensity": null, "raman_active": true, "kinetic_energy": "O 63%, Al 36%"}, {"frequency_cm-1": 402, "symmetry": "E (⊥ c)", "relative_intensity": 3, "raman_active": true, "kinetic_energy": "O 62%, Al 24%"}, {"frequency_cm-1": 421, "symmetry": "E (⊥ c)", "relative_intensity": 2, "raman_active": true, "kinetic_energy": "O 80%"}, {"frequency_cm-1": 455, "symmetry": "A2 (∥ c)", "relative_intensity": 6, "raman_active": false, "kinetic_energy": "O 61%, Al 23%, B 16%", "motion": "stretches Al–O"}, {"frequency_cm-1": 480, "symmetry": "E (⊥ c)", "relative_intensity": 0, "raman_active": true, "kinetic_energy": "O 51%, Al 37%", "motion": "stretches Al–O"}, {"frequency_cm-1": 488, "symmetry": "A2 (∥ c)", "relative_intensity": 4, "raman_active": false, "kinetic_energy": "O 56%, Al 30%", "motion": "stretches Al–O"}, {"frequency_cm-1": 492, "symmetry": "E (⊥ c)", "relative_intensity": 69, "raman_active": true, "kinetic_energy": "Al 51%, O 46%", "motion": "stretches Al–O"}, {"frequency_cm-1": 532, "symmetry": "E (⊥ c)", "relative_intensity": 7, "raman_active": true, "kinetic_energy": "O 58%, Al 40%", "motion": "stretches Al–O"}, {"frequency_cm-1": 558, "symmetry": "A1", "relative_intensity": null, "raman_active": true, "kinetic_energy": "O 62%, Al 33%", "motion": "stretches Al–O"}, {"frequency_cm-1": 613, "symmetry": "E (⊥ c)", "relative_intensity": 1, "raman_active": true, "kinetic_energy": "O 81%", "motion": "bends BO₃ groups"}, {"frequency_cm-1": 665, "symmetry": "A2 (∥ c)", "relative_intensity": 2, "raman_active": false, "kinetic_energy": "O 72%, B 23%", "motion": "bends BO₃ groups"}, {"frequency_cm-1": 674, "symmetry": "A1", "relative_intensity": null, "raman_active": true, "kinetic_energy": "O 89%", "motion": "bends BO₃ groups"}, {"frequency_cm-1": 675, "symmetry": "E (⊥ c)", "relative_intensity": 0, "raman_active": true, "kinetic_energy": "O 79%, B 17%", "motion": "bends BO₃ groups"}, {"frequency_cm-1": 681, "symmetry": "A2 (∥ c)", "relative_intensity": 28, "raman_active": false, "kinetic_energy": "B 60%, O 37%", "motion": "bends BO₃ groups"}, {"frequency_cm-1": 705, "symmetry": "E (⊥ c)", "relative_intensity": 2, "raman_active": true, "kinetic_energy": "O 76%, B 20%", "motion": "bends BO₃ groups"}, {"frequency_cm-1": 758, "symmetry": "E (⊥ c)", "relative_intensity": 5, "raman_active": true, "kinetic_energy": "O 49%, B 49%", "motion": "bends BO₃ groups"}, {"frequency_cm-1": 772, "symmetry": "A2 (∥ c)", "relative_intensity": 7, "raman_active": false, "kinetic_energy": "B 66%, O 33%", "motion": "bends BO₃ groups"}, {"frequency_cm-1": 968, "symmetry": "A1", "relative_intensity": null, "raman_active": true, "kinetic_energy": "O 99%", "motion": "stretches B–O symmetrically"}, {"frequency_cm-1": 995, "symmetry": "E (⊥ c)", "relative_intensity": 2, "raman_active": true, "kinetic_energy": "O 98%", "motion": "stretches B–O symmetrically"}, {"frequency_cm-1": 1023, "symmetry": "A1", "relative_intensity": null, "raman_active": true, "kinetic_energy": "O 98%", "motion": "stretches B–O symmetrically"}, {"frequency_cm-1": 1256, "symmetry": "E (⊥ c)", "relative_intensity": 100, "raman_active": true, "kinetic_energy": "B 74%, O 25%", "motion": "stretches B–O antisymmetrically"}, {"frequency_cm-1": 1292, "symmetry": "E (⊥ c)", "relative_intensity": 20, "raman_active": true, "kinetic_energy": "B 68%, O 31%", "motion": "stretches B–O antisymmetrically"}, {"frequency_cm-1": 1302, "symmetry": "A1", "relative_intensity": null, "raman_active": true, "kinetic_energy": "B 71%, O 28%", "motion": "stretches B–O antisymmetrically"}, {"frequency_cm-1": 1337, "symmetry": "A2 (∥ c)", "relative_intensity": 0, "raman_active": false, "kinetic_energy": "B 72%, O 28%", "motion": "stretches B–O antisymmetrically"}, {"frequency_cm-1": 1353, "symmetry": "E (⊥ c)", "relative_intensity": 61, "raman_active": true, "kinetic_energy": "B 72%, O 28%", "motion": "stretches B–O antisymmetrically"}]}, "ground_state": {"method": "r²SCAN", "program": "our DFT code", "energy_above_hull_meV_per_atom": 0, "magnetic_order_without_4f_moments": "none"}, "notes_on_the_results": {"notes": ["The Born charges, as means over directions and each element's atoms, are 3.82 for Tb, 3.21 for Al, 2.23 for B and −1.86 for O. A line's dipole needn't follow from the mean Born charges, since their principal values run from 1.12 to 2.96 for B and from −2.59 to −1.21 for O."]}, "run_times": {"this_property": ["Our DFT code, r²SCAN DFPT Γ-point phonons, permittivity and Born charges with their ground state (20 atoms, 4×4×4 k-mesh): 11 min on 4 vCPUs (AMD EPYC 9R45)."]}}